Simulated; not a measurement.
{"formula": "Ca3Si2O7", "space_group": "P2_1/c", "property": "lattice thermal conductivity", "of": {"temperature_K": 600}, "method": {"name": "the phonons' Boltzmann equation with three-phonon, four-phonon and isotope scattering, and wave-like tunnelling between branches, on forces from r²SCAN", "program": "The DFT code, phono3py 4.13 and FourPhonon 1.3, with our own scripts for the force constants", "known_error": "In our test of r²SCAN near 300 K on 7 crystals with such strongly damped phonons, it was typically a factor of 1.4 from the measured value, and mostly too low."}, "notes": ["The conductivity is a mean over directions, for the perfect lattice as it is at 0 K, whether or not that survives to this temperature.", "The force constants were fitted to the forces in 70 randomly displaced supercells, with Born charges found by perturbation theory with r²SCAN.", "The strongest bonds set the cubic forces' share, which says little of a loosely held atom.", "The carriers' medians are weighted by the heat that each mode carries, and that of the free path needn't be the product of the other two. These medians follow whichever modes still carry the heat, so more scattering can raise them.", "Branches are counted from the lowest at each wavevector.", "The phonons' mesh has 75 wavevectors, and a listed mode's share of the heat is that of all its equivalent wavevectors together. The modes nearest Γ also stand for the longer waves that the mesh misses, so their shares, and those of the lowest frequencies, depend on the mesh. The four-phonon rates are sampled at random, so the lifetime and share of a mode that is scattered mostly that way can be far off.", "Tunnelling between branches is in the conductivity, and is left out of the shares of the heat and of the medians.", "The grains' walls are taken to scatter every phonon. The values by axis within one grain have the bulk crystal's tunnelling.", "An element's sites are numbered in the order in which the structure lists them.", "Wavevectors q are in the reciprocal axes of the conventional cell.", "The remaining notes are on the crystal's structure and ground state.", "The gap in r²SCAN is typically 20 to 30% too narrow, by our tests."], "caution": "Some of these results are doubtful; see the notes after them.", "structure": {"cell": {"a": 7.858, "b": 8.89, "c": 10.559, "beta": 119.5}, "sites": [["Ca", "4e", 0.2094, 0.0751, 0.1684], ["Ca", "4e", 0.2849, 0.093, 0.8412], ["Ca", "4e", 0.2896, 0.5587, 0.0089], ["Si", "4e", 0.016, 0.2155, 0.4102], ["Si", "4e", 0.4325, 0.734, 0.296], ["O", "4e", 0.0266, 0.1036, 0.9015], ["O", "4e", 0.0671, 0.1629, 0.5729], ["O", "4e", 0.1567, 0.1415, 0.3568], ["O", "4e", 0.21, 0.6543, 0.2029], ["O", "4e", 0.4214, 0.602, 0.8571], ["O", "4e", 0.451, 0.1021, 0.089], ["O", "4e", 0.4924, 0.2392, 0.3217]], "relaxed_in": "r²SCAN", "starting_structure": "a measured one from the Crystallography Open Database"}, "values": {"conductivity_W_per_m_K": 1.3, "conductivity_by_axis_W_per_m_K": {"a": 1.4, "b": 1.2, "c": 1.2}, "principal_conductivities_W_per_m_K": [1.2, 1.2, 1.5], "isotopically_pure_conductivity_W_per_m_K": 1.3, "conductivity_in_100_nm_grains_W_per_m_K": 1.3, "conductivity_by_axis_within_one_100_nm_grain_W_per_m_K": {"a": 1.4, "b": 1.2, "c": 1.2}, "frequency_below_which_heat_is_carried_in_100_nm_grains_cm-1": {"50%": 71, "90%": 470}, "percent_of_heat_by_the_lowest_three_branches_in_100_nm_grains": 58, "lattice_thermal_diffusivity_mm2_per_s": 0.47, "isochoric_heat_capacity_MJ_per_m3_K": 2.76, "heat_carriers": {"median_free_path_nm": 3.5, "median_speed_km_per_s": 3.4, "median_lifetime_ps": 1.0, "percent_of_heat_capacity_that_carries_half_the_heat": 0.5}, "frequency_below_which_heat_is_carried_cm-1": {"50%": 66, "90%": 440}, "percent_of_heat_by_frequency_cm-1": {"0 to 100": 66, "100 to 200": 15, "200 to 300": 6, "300 to 400": 3, "400 to 500": 4, "500 to 600": 2, "over 600": 5}, "percent_of_heat_by_branch": {"1": 15, "2": 36, "3": 9, "4": 2, "5": 2, "6": 1, "7 to 144": 34}, "modes_that_carry_the_most_heat": [{"branch": 3, "at": "q = (0, 1/5, 0)", "equivalent_wavevectors": 2, "frequency_cm-1": 53, "speed_km_per_s": 6.6, "lifetime_ps": 3.1, "percent_of_heat": 6.8}, {"branch": 2, "at": "q = (0, 1/5, 0)", "equivalent_wavevectors": 2, "frequency_cm-1": 31, "speed_km_per_s": 4.1, "lifetime_ps": 7.2, "percent_of_heat": 6.2}, {"branch": 2, "at": "q = (1/5, 0, −1/3)", "equivalent_wavevectors": 2, "frequency_cm-1": 46, "speed_km_per_s": 4.0, "lifetime_ps": 3.8, "percent_of_heat": 4.9}, {"branch": 2, "at": "q = (1/5, 1/5, −1/3)", "equivalent_wavevectors": 4, "frequency_cm-1": 52, "speed_km_per_s": 3.6, "lifetime_ps": 2.9, "percent_of_heat": 4.7}, {"branch": 2, "at": "q = (1/5, 1/5, 0)", "equivalent_wavevectors": 4, "frequency_cm-1": 51, "speed_km_per_s": 3.9, "lifetime_ps": 2.2, "percent_of_heat": 3.8}, {"branch": 2, "at": "q = (1/5, 0, 0)", "equivalent_wavevectors": 2, "frequency_cm-1": 37, "speed_km_per_s": 3.9, "lifetime_ps": 3.4, "percent_of_heat": 3.6}, {"branch": 1, "at": "q = (0, 0, 1/3)", "equivalent_wavevectors": 2, "frequency_cm-1": 50, "speed_km_per_s": 4.0, "lifetime_ps": 2.4, "percent_of_heat": 3.0}, {"branch": 2, "at": "q = (0, 0, 1/3)", "equivalent_wavevectors": 2, "frequency_cm-1": 53, "speed_km_per_s": 3.8, "lifetime_ps": 2.5, "percent_of_heat": 2.9}], "heat_capacity_weighted_anharmonic_linewidth_percent_of_frequency": 7.9, "cubic_forces_at_classical_thermal_displacements_percent_of_harmonic": 21, "four_phonon_percent_of_heat_carrying_phonons_scattering": 25, "tunnelling_percent_of_conductivity": 65}, "ground_state": {"method": "r²SCAN", "program": "dft", "energy_above_hull_meV_per_atom": 5, "magnetic_order": "none"}, "notes_on_the_results": {"notes": ["The direction of the lowest principal value lies along b.", "The conductivity would be 17% higher without four-phonon scattering, and unchanged in the relaxation-time approximation.", "Our own correction for the longest sound waves, which phono3py's mesh samples poorly, gives 7% of the conductivity.", "Tunnelling isn't calculated again for the mean values without four-phonon scattering, with one isotope of each element and in grains, but is held at 0.84 W/(m K).", "By the fitted force constants, the lowest optical mode at Γ is 63 cm⁻¹, with 57% of its kinetic energy on O (21% on O4 and 15% on O2) and 39% on Ca (26% on Ca3); and the lowest mode of the waves that double the cell, at q = (0, 1/2, 0), is 58 cm⁻¹, moving the atoms mostly along a, with 44% of its kinetic energy on O (12% on O2), 40% on Ca (20% on Ca3 and 10% on Ca1) and 16% on Si.", "At 600 K its phonons are strongly damped. Heat then also shifts their frequencies, which is left out, and can change the value by a third or more.", "A separate calculation of its harmonic spectrum, by frozen waves, found no imaginary mode at its own wavevectors."]}, "run_times": {"this_property": ["Drawing of randomly displaced supercells: 8 s on 4 vCPUs (AMD EPYC).", "r²SCAN single point, 74 runs: from 13 s (144 atoms, 2 k-points) to 73 s (240 atoms, 4 k-points) on 16 vCPUs (AMD EPYC), summing to 35 min.", "r²SCAN DFPT permittivity and Born charges with their ground state (48 atoms, 16 k-points, further k-points of its own for the field's response): 93 s on 16 vCPUs (AMD EPYC).", "phono3py and FourPhonon, phonon Boltzmann transport with three-phonon scattering and randomly sampled four-phonon processes, after a fit of force constants to given forces (48 atoms, 75 three-phonon q-points): 25 min on 16 vCPUs (Intel Xeon).", "Together these used 16 vCPU-hours."]}}